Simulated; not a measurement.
{"formula": "Pd5Cu6Au", "space_group": "Cmmm", "property": "Bader charges", "method": {"name": "r²SCAN, with Bader's analysis of the density", "program": "our DFT code", "known_error": "In our tests on over 100 crystals, our DFT code's and VASP's mean charges of an element differed by 0.01 e in the median, and by about 0.3 e at most, in perchlorates, where our DFT code's match a calculation with all the electrons."}, "notes": ["A Bader charge is not an oxidation state: in a salt it's usually smaller, and in an alloy it also counts how the atoms share the space.", "Our own script averages the atoms' charges, and gives any maximum of the density on a bond between two like atoms of a non-metal or metalloid to those atoms.", "Electrons between the atoms, as in an electride, count as an atom's unless the density has a maximum there.", "The values leave out spin–orbit coupling."], "values": {"mean_charges_e": {"Pd": -0.25, "Cu": 0.27, "Au": -0.38}, "mean_basin_volumes_Å3": {"Pd": 15.6, "Cu": 10.8, "Au": 17.6}}, "structure": {"cell": {"a": 4.227, "b": 12.683, "c": 6.001}, "sites": [["Pd", "2a", 0, 0, 0], ["Pd", "4i", 0, 0.3332, 0], ["Pd", "4j", 0, 0.3334, 0.5], ["Cu", "4l", 0, 0.5, 0.2448], ["Cu", "8n", 0, 0.1681, 0.2477], ["Au", "2d", 0, 0, 0.5]], "relaxed_in": "r²SCAN", "starting_structure": "a calculated one from the Open Quantum Materials Database"}, "ground_state": {"method": "r²SCAN", "program": "our DFT code", "energy_above_hull_meV_per_atom": 0, "magnetic_order": "none"}, "run_times": {"this_property": ["Our DFT code, r²SCAN single point with Bader charges (12 atoms, 540 k-points): 61 s on 4 vCPUs (AMD EPYC)."]}}